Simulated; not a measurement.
{"formula": "CdAlSbS", "space_group": "R3m", "property": "point defect", "of": {"defect": "Cd vacancy"}, "method": {"name": "r²SCAN+rVV10 supercell at one k-point, searched from several starting structures in PBEsol, corrected for its size, and set against HSE06's band edges", "program": "VASP 6.6.1, with our DFT code for the band edges and the permittivity, and pydefect 0.10.1 for the correction", "known_error": "This sort of defect wasn't checked systematically, but donors' levels deeper than 0.1 eV were 0.4 eV from measured ones on average, and anion vacancies' 0.6 eV, and localised holes were up to 0.8 eV too deep; formation energies were 0.5 eV off for Schottky and Frenkel pairs, nearly all in halides, and a like calculation of neutral oxygen vacancies was 0.8 eV off."}, "notes": ["Charges from +4 to −2 were calculated, in a supercell of 48 atoms whose images lie 11.2 Å apart. There, at one mean-value k-point, away from Γ, VASP relaxed 22 defect structures with PBEsol, and then, with r²SCAN+rVV10, the best at each charge that the defect held. A relaxation stops, often at its first step in the second functional, once it is predicted to gain under 4 meV more in the first or 8 meV in the second, and that gain is counted. One that runs out of steps may have up to 50 meV left. The size correction (after Kumagai and Oba) uses a static permittivity of 10.4 to 10.7 by axis.", "At a charge of 0 or above, the vacancy's holes can bond the anions around it in many ways. So further starting structures brought those anions together, or moved one towards the empty site. The most promising new structures, if any, were also relaxed in r²SCAN+rVV10, and count where it finds them clearly lower. A still lower one isn't ruled out.", "The remaining notes are on the crystal's structure and ground state.", "Without spin–orbit coupling, a narrow gap in r²SCAN+rVV10 of a compound of Sb, Te, Hg or Tl can be too wide as well as too narrow.", "With spin–orbit coupling a gap in r²SCAN+rVV10 is usually too narrow, so it needn't be nearer the real one than the gap without."], "caution": "Some of these results are doubtful; see the notes after them.", "structure": {"cell": {"a": 4.267, "c": 20.548}, "sites": [["Cd", "3a", 0, 0, 0], ["Al", "3a", 0, 0, 0.4883], ["Sb", "3a", 0, 0, 0.8657], ["S", "3a", 0, 0, 0.3769]], "relaxed_in": "r²SCAN+rVV10", "starting_structure": "a calculated one, made by putting other elements into a structure from the Materials Project or the Crystallography Open Database and relaxing it with the learned potential PET-OMat"}, "values": {"host_band_gap_eV": 1.05, "stable_charges": [0, -1, -2], "further_charges_may_be_stable": true, "transition_levels": [{"charges": "0/-1", "above_valence_band_eV": null, "below_conduction_band_eV": null}, {"charges": "-1/-2", "above_valence_band_eV": 0.62, "below_conduction_band_eV": 0.43, "kind": "hole localised at the defect"}], "formation_energy_with_fermi_level_at_valence_band_top_eV": {"0": null, "-1": 2.4, "-2": 3.01}, "formation_energy_with_fermi_level_in_mid_gap_eV": 1.88, "growth_for_these_energies": {"favours_the_defect": "most", "chemical_potentials_from_elements_at_0_K_eV": {"Cd": 0.0}, "in_equilibrium_with": ["the phases into which the crystal would decompose, in its place", "elemental Cd"]}, "unpaired_electrons": {"-1": 1, "-2": 0}, "capture_of_a_carrier": {"charge_before": -1, "captures": "electron", "zero_phonon_line_eV": 0.43, "relaxation_energy_eV": 0.55, "mean_phonon_energy_meV": 26, "huang_rhys_factor": 21.1, "classical_barrier_to_nonradiative_capture_eV": 0.01, "emission_peak_if_radiative_eV": null, "emission_width_at_300_K_eV": null}}, "ground_state": {"method": "r²SCAN+rVV10", "program": "our DFT code", "energy_above_hull_meV_per_atom": 36, "magnetic_order": "none"}, "notes_on_the_results": {"notes": ["Aligned by the mean electrostatic potential, HSE06's valence-band top lies 0.22 eV below r²SCAN+rVV10's, and its conduction-band bottom 0.21 eV above r²SCAN+rVV10's, whose gap is 0.62 eV with the supercell's settings. These values leave out spin–orbit coupling, which narrows the ground state's gap by 0.20 eV. Unless it is said below, a deep level stays put while those edges move, so its depth changes by that edge's shift.", "The level (0/−1) isn't given: a further hole may well be held like the one before it, but this method can't show how deeply. At the level (−1/−2) the hole is localised on a single Sb (one with 3 Al neighbours). Its energy is taken from the orbital that it empties, in the distorted cell with that orbital filled, since r²SCAN would spread it out, and moves with the valence-band top from r²SCAN to HSE06. It isn't known whether the defect can turn positive.", "At a charge of −2, its 3 nearest S (at first 2.62 Å away) move by under 0.05 Å on average, and its nearest Sb (at first 2.76 Å away) moves about 0.35 Å inwards. At a charge of −1 the defect has the localised hole. 67% of its orbital is on one Sb. The Sb's 3 bonds to Al, of 2.61 Å, lengthen by 0.04 Å. The Sb moves 0.39 Å relative to those neighbours.", "These energies put the crystal 36 meV per atom above its competing phases of other formulas, so it is taken as level with them, which narrows the chemical potentials' range or fixes them.", "At a charge of −1 the defect can capture an electron from the conduction-band bottom, which frees 0.43 eV. The atoms then move, by 5.1 amu^½ Å in mass-weighted distance, and give 0.55 eV to phonons, which is more than that, so it gives off no light. Of that relaxation, 0.12 eV is the correction for the cell's size, mostly for the ions' polarisation beyond it. The motion and its forces are only those within the cell. By the forces that set off that motion, the phonons' mean energy is 26 meV, and so the Huang–Rhys factor is 21. The two states' parabolas cross 0.01 eV up, which is the classical barrier to capture without light. Any error in HSE06's gap passes into these energies. Stiff modes rule the phonons' mean energy, so the Huang–Rhys factor is a lower bound. In our tests in GaN, this method's emission peaks were 0.15 to 0.9 eV too low.", "These numbers aren't settled, and are only for information. With the Fermi level at the valence-band top, the formation energy came out at 2.35 eV or less at a charge of 0. A bound isn't a run's energy, but that of the next charge with a weakly bound carrier added.", "With the Fermi level at the valence-band top, the formation energy is 5.39 eV at a charge of +4, 4.72 eV at +3 and 4.51 eV at +2. By these runs those charges are never stable, and in a larger cell the defect may not keep them."]}, "run_times": {"this_property": ["Our DFT code, r²SCAN single point, 2 runs (4 atoms): 5 s (108 k-points) and 8 s (392 k-points) on 4 vCPUs.", "Our DFT code, r²SCAN single point with band energies, 4 runs (4 atoms, 242 k-points): from 4 s (bands at 12 k-points) to 12 s (bands at 150 k-points) on 4 vCPUs, summing to 28 s.", "Our DFT code, HSE06 single point with band energies (4 atoms, 196 k-points, bands at 1 k-point): 20 s on 16 vCPUs (AMD EPYC 9R45).", "Our DFT code, r²SCAN single point with band energies (4 atoms, 196 k-points, bands at 4 k-points): 3 s on 4 vCPUs (Intel Xeon 6975P-C).", "Our DFT code, r²SCAN DFPT Γ-point phonons, permittivity and Born charges with their ground state (4 atoms, 392 k-points, further k-points of its own for the field's response): 3.9 min on 4 vCPUs (Intel Xeon Platinum 8259CL).", "pydefect, finite-size charge corrections, 27 runs: 2 to 4 s each on 4 vCPUs (AMD EPYC), summing to 73 s.", "Its runs, timed or not, include those on the perfect crystal, and any on an element, but not those behind its hull of competing phases."]}}